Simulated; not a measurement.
{"formula": "Na2Ca(SO4)2", "space_group": "C2/c", "property": "Seebeck coefficient against doping and temperature", "of": {"carriers": "holes"}, "method": {"name": "Boltzmann equation at a constant relaxation time, on HSE06's bands with spin–orbit coupling, as our own script fitted them to its levels and r²SCAN's", "program": "The DFT code and BoltzTraP2 26.3.1", "known_error": "In our only tests with gaps over 1 eV in r²SCAN, on three oxides and TiCoSb, whose gaps reach 2.2 eV, it fell short of all 14 measured coefficients, typically by a third."}, "notes": ["BoltzTraP2 interpolated the bands from 109 k-points that symmetry leaves distinct, and misses further points near the edges by about 2 meV.", "Each mass is that of one parabolic band with as many holes and the same conductivity or Seebeck coefficient.", "The values without an axis are for grains of all orientations side by side. In so low a symmetry the axes are the conductivity's principal ones, which are found anew at each doping and temperature.", "While one sign of carrier conducts, the coefficient depends on how the relaxation time changes with energy, and not on its length. The second set of values has scattering in proportion to the density of states, which in doped crystals missed measurements by more, nearly always falling short, and sometimes had the wrong sign.", "Doping only moves the Fermi level in the static crystal's bands, which is crude at 10²¹ per cm³. Phonon drag and polarons are left out, and whether the crystal can be so doped or so heated isn't calculated.", "The remaining notes are on the crystal's structure and ground state.", "The gap in r²SCAN is typically 20 to 30% too narrow, by our tests."], "caution": "Some of these results are doubtful; see the notes after them.", "values": {"net_doping_per_cm3": [1e+18, 1e+19, 1e+20, 1e+21], "seebeck_coefficient_microvolt_per_K": {"300 K": [756, 558, 360, 163], "600 K": [813, 615, 416, 218], "900 K": [848, 649, 451, 252]}, "seebeck_coefficient_with_scattering_by_density_of_states_microvolt_per_K": {"300 K": [724, 526, 328, 132], "600 K": [784, 586, 387, 188], "900 K": [822, 624, 425, 226]}, "seebeck_coefficient_by_axis_microvolt_per_K": {"best conducting": {"300 K": [758, 560, 361, 163], "600 K": [804, 605, 407, 206], "900 K": [834, 635, 437, 237]}, "second": {"300 K": [741, 542, 344, 150], "600 K": [810, 612, 414, 217], "900 K": [850, 652, 453, 256]}, "third": {"300 K": [794, 596, 401, 228], "600 K": [898, 699, 501, 305], "900 K": [921, 722, 524, 325]}}, "conductivity_over_relaxation_time_1e18_per_ohm_m_s": {"300 K": [0.0043, 0.043, 0.42, 3.8], "600 K": [0.0025, 0.025, 0.25, 2.3], "900 K": [0.0016, 0.016, 0.16, 1.5]}, "conductivity_over_relaxation_time_by_axis_1e18_per_ohm_m_s": {"best conducting": {"300 K": [0.0095, 0.095, 0.94, 8.6], "600 K": [0.0054, 0.054, 0.53, 4.9], "900 K": [0.0032, 0.032, 0.32, 3.0]}, "second": {"300 K": [0.0027, 0.027, 0.27, 2.3], "600 K": [0.0015, 0.015, 0.15, 1.3], "900 K": [0.00094, 0.0094, 0.093, 0.88]}, "third": {"300 K": [0.00061, 0.0061, 0.06, 0.57], "600 K": [0.00063, 0.0063, 0.063, 0.63], "900 K": [0.00058, 0.0058, 0.058, 0.58]}}, "fermi_level_below_the_valence_band_top_eV": {"300 K": [-0.18, -0.12, -0.06, 0.01], "600 K": [-0.41, -0.29, -0.17, -0.04], "900 K": [-0.66, -0.48, -0.3, -0.12]}, "conductivity_mass_in_electron_masses": {"300 K": [6.6, 6.6, 6.7, 7.4], "600 K": [11, 11, 11, 12], "900 K": [18, 18, 18, 19]}, "seebeck_mass_in_electron_masses": {"300 K": [7.7, 7.7, 7.6, 6.9], "600 K": [5.9, 5.9, 5.9, 5.6], "900 K": [5.2, 5.2, 5.2, 5.0]}, "highest_power_factor_over_relaxation_time_1e10_W_per_m_K2_s": {"300 K": 10, "600 K": 11, "900 K": 9.4}, "doping_at_that_power_factor_per_cm3": {"300 K": 8e+20, "600 K": 1e+21, "900 K": 1e+21}, "seebeck_coefficient_at_that_power_factor_microvolt_per_K": {"300 K": 186, "600 K": 218, "900 K": 252}, "gap_of_these_bands_eV": 7.61}, "structure": {"cell": {"a": 10.04, "b": 8.278, "c": 8.473, "beta": 111.32}, "sites": [["Na", "8f", 0.1402, 0.0526, 0.4353], ["Ca", "4e", 0, 0.5604, 0.25], ["S", "8f", 0.1852, 0.285, 0.1891], ["O", "8f", 0.1134, 0.128, 0.1331], ["O", "8f", 0.1241, 0.4139, 0.0615], ["O", "8f", 0.1597, 0.2278, 0.7748], ["O", "8f", 0.1616, 0.3354, 0.3455]], "relaxed_in": "r²SCAN", "starting_structure": "a measured one from the Crystallography Open Database"}, "ground_state": {"method": "r²SCAN", "program": "dft", "energy_above_hull_meV_per_atom": 0, "magnetic_order": "none"}, "notes_on_the_results": {"notes": ["The holes are so heavy that they may hop rather than move in bands, which the calculation assumes.", "The bands are r²SCAN's, corrected by a fit to HSE06's own levels at 36 k-points. Near the edges the fit misses a point that is left out of it by about 2 meV, on average.", "The bands have a gap of 7.61 eV, against a gap of 6.47 eV in r²SCAN with spin–orbit coupling.", "Within 0.3 eV of their top, the valence bands have maxima at the zone-boundary point k = (0.5, 0.5, −0.5) (one valley), at the zone-boundary point k = (1, 0, −0.5) (one valley, 0.06 eV lower), at the zone-boundary point k = (0, 0, 0.5) (one valley, 0.07 eV lower), at a point near k = (0.47, 0, 0.35) (2 valleys, 0.11 eV lower) and further off at other points. Here k is in the reciprocal axes of the conventional cell. Valleys with a barrier of under 15 meV between them count as one.", "The highest power factor is sought among the dopings of 10¹⁷ to 10²¹ per cm³ that give the coefficient the carriers' own sign, and leave the Fermi level within 0.5 eV of the gap. At 600 and 900 K it is still rising at one of those limits."]}, "run_times": {"this_property": ["r²SCAN+SOC single point with band energies, 4 runs (26 atoms, 32 k-points): from 17 s (bands at 6 k-points) to 64 s (bands at 80 k-points) on 16 vCPUs (AMD EPYC), summing to 2.6 min.", "Gaussian-process model of a hybrid's correction to the bands, 3 runs: 1 to 2 s each on 4 vCPUs (Intel Xeon), summing to 4 s.", "HSE06+SOC single point with band energies, 3 runs (26 atoms, 12 k-points, light settings): from 64 s to 2.1 min (both of those: bands at 9 k-points) on 32 vCPUs, summing to 4.5 min.", "BoltzTraP2, band interpolation and Boltzmann transport (26 atoms, 14 bands, 109 irreducible k-points): 4 s on 4 vCPUs (Intel Xeon).", "BoltzTraP2, band interpolation and search for valleys (26 atoms, 14 bands, 109 irreducible k-points): 2 s on 4 vCPUs (Intel Xeon).", "Together these used 3.1 vCPU-hours."]}}